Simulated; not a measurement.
{"formula": "La2Ru2Sn2N", "space_group": "C2/m", "property": "electric field gradients and quadrupole couplings", "method": {"name": "r²SCAN", "program": "dft", "known_error": "In our tests on 74 crystals, 83 quadrupole couplings of various elements lay typically 10% from the measured ones, and within 25% four times in five, though small ones can be far off."}, "notes": ["The gradients are for atoms at rest. Vzz is the tensor's principal value of largest size. A coupling is the size of eQVzz/h, for the isotope's tabulated quadrupole moment Q (Stone, IAEA, INDC(NDS)-0833, 2021).", "Spin–orbit coupling is left out, which can move the gradients at and beside Sn. In our tests it moved some heavy elements' by next to nothing, and Bi's in Bi₂Se₃ by over half."], "caution": "Some of these results are doubtful; see the notes after them.", "structure": {"cell": {"a": 11.909, "b": 4.26, "c": 7.614, "beta": 127.8}, "sites": [["La", "4i", 0.4505, 0, 0.7279], ["Ru", "4i", 0.1791, 0, 0.0651], ["Sn", "4i", 0.1657, 0, 0.702], ["N", "2a", 0, 0, 0]], "relaxed_in": "r²SCAN", "starting_structure": "a calculated one from the Alexandria database"}, "values": {"sites": {"La": {"Vzz_1e21_V_per_m2": 8.91, "asymmetry": 0.2, "isotope": "139La", "quadrupole_coupling_size_MHz": 44.4, "highest_NQR_line_MHz": 9.47}, "Ru": {"Vzz_1e21_V_per_m2": 1.99, "asymmetry": 0.21, "isotope": "101Ru", "quadrupole_coupling_size_MHz": 22.2, "highest_NQR_line_MHz": 6.59}, "Sn": {"Vzz_1e21_V_per_m2": 13.8, "asymmetry": 0.23}, "N": {"Vzz_1e21_V_per_m2": -2.8, "asymmetry": 0.19, "Vzz_axis": "towards a neighbouring Ru", "isotope": "14N", "quadrupole_coupling_size_MHz": 1.38, "highest_NQR_line_MHz": 1.1}}}, "ground_state": {"method": "r²SCAN", "program": "dft", "energy_above_hull_meV_per_atom": 74, "magnetic_order": "none"}, "notes_on_the_results": {"notes": ["By Löwdin's projections, N's p orbital along the axis of Vzz holds 1.34 electrons, and the two across it 1.30 each on average. These counts move charge from anions to cations, so they compare only between sites with like neighbours, and to about 0.03 electron. In our tests an imbalance of under 0.2 electron followed the gradient poorly.", "At La, Ru and Sn, a coarser mesh of k-points may change the gradient by up to a quarter, or by 0.04 × 10²¹ V/m² where it is small."]}, "run_times": {"this_property": ["r²SCAN single point with electric field gradients, 2 runs (7 atoms): 16 s (1,215 k-points) and 28 s (2,688 k-points) on 16 vCPUs (AMD EPYC).", "r²SCAN single point (7 atoms, 576 k-points): 38 s on 4 vCPUs (AMD EPYC).", "Together these used 14 vCPU-minutes."]}}